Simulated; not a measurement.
{"series": "A molecule breaks one of a surface atom's bonds (the etchant: HF; the surface: Si(100)-(2×1), with one H on each dimer atom; the site: 1; the bond: to *SiH (a dimer bond); the atom's end groups: F; the atom's bonds to the solid: 3; the strain, in %: 2)", "what_changes": "the proton's relay", "about": "These values are gathered from the members' own records, and the series may have further members that aren't given here. A pair of members is compared in the methods that have both. The methods disagree on it if two put it in opposite orders, each by more than any stated margin, and it's otherwise too close to tell if one is within that margin. Signs are counted likewise. A percentage is null where the mean size is within the margin. Agreement between methods doesn't show that they're right.", "quantities": [{"quantity": "the adsorption energy, in eV", "methods_and_checks": ["Plane-wave PAW DFT on slabs in VASP 6.6.1, with no zero-point terms. A learned potential proposed the structures, r²SCAN+rVV10 converged them, and any other method is a single point on those. Where 17 saddles from the same search were set against experiments, mostly for small molecules on silicon and metals, r²SCAN+rVV10's energy from the gas was off by 0.38 eV on average (70% of their mean size), and too low in 16. Against seven measured activation energies of eliminations from silanes, halodisilanes and germanes in the gas, r²SCAN+rVV10 with zero-point terms was off by 0.18 eV on average (8%), and missed our mark on the changes between like reactions (0.28 eV off, or about 100% of their mean size). On those molecules ωB97M-V (7%) and CCSD(T) (5%) met our marks. The highest step of one atom's removal didn't predict the measured activation energies of eight whole etches of Si and SiO₂, and missed our mark. Three of those, all by halogens or their atoms, had a stage for which no path to a stable product was found, and the other five were off by 0.8 eV on average (about 80%). These checks, and any counts of repeated searches, are from calculations in our DFT code, another code. The quickest 26 of 28 steps that were searched afresh in both codes had the same sort of outcome, though in one a search found only a part of the path. Their r²SCAN+rVV10 barriers and other energies differed by a mean 0.018 eV (under 2%), and by at most 0.05 eV but for two reaction energies (0.13 and 0.28 eV), whose searches probably found different products. The other 2 weren't compared. RPBE has no dispersion term, so can put a state that dispersion binds, as it does a large adsorbed molecule, far too high. The methods' agreement is therefore also counted without it. A value “on a cluster” is a hybrid's on the slab, corrected to the named method on a cluster that is cut from it, and so isn't independent of that hybrid's."], "members": [{"member": "H₂O", "note": "Its own record lists a doubt.", "r²SCAN+rVV10": -0.95, "HSE06-D3(BJ)": -0.85, "rev-vdW-DF2": -0.89, "RPBE": -0.33, "ωB97M-V on a cluster": -0.83}, {"member": "none", "note": "Its own record lists a doubt.", "r²SCAN+rVV10": -0.4, "HSE06-D3(BJ)": -0.34, "rev-vdW-DF2": -0.37, "RPBE": -0.1, "ωB97M-V on a cluster": -0.34}], "agreement": {"margin": 0.03, "all methods but RPBE and ωB97M-V on a cluster": {"on_each_member's_sign": {"agree": 2, "disagree": 0}, "on_each_pair's_order": {"agree": 1, "disagree": 0}}, "all methods": {"on_each_member's_sign": {"agree": 2, "disagree": 0}, "on_each_pair's_order": {"agree": 1, "disagree": 0}}, "HSE06-D3(BJ) against r²SCAN+rVV10": {"on_each_member's_sign": {"agree": 2, "disagree": 0}, "on_each_pair's_order": {"agree": 1, "disagree": 0}, "mean_difference": 0.08, "mean_absolute_difference_as_percent_of_the_mean_size": 11.9, "mean_absolute_difference_in_changes_between_members_as_percent_of_their_mean_size": 7.3}, "rev-vdW-DF2 against r²SCAN+rVV10": {"on_each_member's_sign": {"agree": 2, "disagree": 0}, "on_each_pair's_order": {"agree": 1, "disagree": 0}, "mean_difference": 0.045, "mean_absolute_difference_as_percent_of_the_mean_size": 6.7, "mean_absolute_difference_in_changes_between_members_as_percent_of_their_mean_size": 5.5}, "RPBE against r²SCAN+rVV10": {"on_each_member's_sign": {"agree": 2, "disagree": 0}, "on_each_pair's_order": {"agree": 1, "disagree": 0}, "mean_difference": 0.46, "mean_absolute_difference_as_percent_of_the_mean_size": 68.1, "mean_absolute_difference_in_changes_between_members_as_percent_of_their_mean_size": 58.2}, "ωB97M-V on a cluster against r²SCAN+rVV10": {"on_each_member's_sign": {"agree": 2, "disagree": 0}, "on_each_pair's_order": {"agree": 1, "disagree": 0}, "mean_difference": 0.09, "mean_absolute_difference_as_percent_of_the_mean_size": 13.3, "mean_absolute_difference_in_changes_between_members_as_percent_of_their_mean_size": 10.9}}}, {"quantity": "the reaction energy, in eV", "methods_and_checks": ["Plane-wave PAW DFT on slabs in VASP 6.6.1, with no zero-point terms. A learned potential proposed the structures, r²SCAN+rVV10 converged them, and any other method is a single point on those. Where 17 saddles from the same search were set against experiments, mostly for small molecules on silicon and metals, r²SCAN+rVV10's energy from the gas was off by 0.38 eV on average (70% of their mean size), and too low in 16. Against seven measured activation energies of eliminations from silanes, halodisilanes and germanes in the gas, r²SCAN+rVV10 with zero-point terms was off by 0.18 eV on average (8%), and missed our mark on the changes between like reactions (0.28 eV off, or about 100% of their mean size). On those molecules ωB97M-V (7%) and CCSD(T) (5%) met our marks. The highest step of one atom's removal didn't predict the measured activation energies of eight whole etches of Si and SiO₂, and missed our mark. Three of those, all by halogens or their atoms, had a stage for which no path to a stable product was found, and the other five were off by 0.8 eV on average (about 80%). These checks, and any counts of repeated searches, are from calculations in our DFT code, another code. The quickest 26 of 28 steps that were searched afresh in both codes had the same sort of outcome, though in one a search found only a part of the path. Their r²SCAN+rVV10 barriers and other energies differed by a mean 0.018 eV (under 2%), and by at most 0.05 eV but for two reaction energies (0.13 and 0.28 eV), whose searches probably found different products. The other 2 weren't compared. RPBE has no dispersion term, so can put a state that dispersion binds, as it does a large adsorbed molecule, far too high. The methods' agreement is therefore also counted without it. A value “on a cluster” is a hybrid's on the slab, corrected to the named method on a cluster that is cut from it, and so isn't independent of that hybrid's. A relay comes back unchanged, so it can't change this energy. Any differences here only show which forms of the surface and the product each case's search found."], "members": [{"member": "H₂O", "note": "Its own record lists a doubt.", "r²SCAN+rVV10": -1.65, "HSE06-D3(BJ)": -1.44, "rev-vdW-DF2": -1.48, "RPBE": -1.07, "ωB97M-V on a cluster": -1.66}, {"member": "none", "note": "Its own record lists a doubt.", "r²SCAN+rVV10": -1.65, "HSE06-D3(BJ)": -1.44, "rev-vdW-DF2": -1.48, "RPBE": -1.08, "ωB97M-V on a cluster": -1.66}], "agreement": {"margin": 0.03, "all methods but RPBE and ωB97M-V on a cluster": {"on_each_member's_sign": {"agree": 2, "disagree": 0}, "on_each_pair's_order": {"agree": 0, "disagree": 0, "too_close_to_tell": 1}}, "all methods": {"on_each_member's_sign": {"agree": 2, "disagree": 0}, "on_each_pair's_order": {"agree": 0, "disagree": 0, "too_close_to_tell": 1}}, "HSE06-D3(BJ) against r²SCAN+rVV10": {"on_each_member's_sign": {"agree": 2, "disagree": 0}, "on_each_pair's_order": {"agree": 0, "disagree": 0, "too_close_to_tell": 1}, "mean_difference": 0.21, "mean_absolute_difference_as_percent_of_the_mean_size": 12.7, "mean_absolute_difference_in_changes_between_members_as_percent_of_their_mean_size": null}, "rev-vdW-DF2 against r²SCAN+rVV10": {"on_each_member's_sign": {"agree": 2, "disagree": 0}, "on_each_pair's_order": {"agree": 0, "disagree": 0, "too_close_to_tell": 1}, "mean_difference": 0.17, "mean_absolute_difference_as_percent_of_the_mean_size": 10.3, "mean_absolute_difference_in_changes_between_members_as_percent_of_their_mean_size": null}, "RPBE against r²SCAN+rVV10": {"on_each_member's_sign": {"agree": 2, "disagree": 0}, "on_each_pair's_order": {"agree": 0, "disagree": 0, "too_close_to_tell": 1}, "mean_difference": 0.575, "mean_absolute_difference_as_percent_of_the_mean_size": 34.8, "mean_absolute_difference_in_changes_between_members_as_percent_of_their_mean_size": null}, "ωB97M-V on a cluster against r²SCAN+rVV10": {"on_each_member's_sign": {"agree": 2, "disagree": 0}, "on_each_pair's_order": {"agree": 0, "disagree": 0, "too_close_to_tell": 1}, "mean_difference": -0.01, "mean_absolute_difference_as_percent_of_the_mean_size": 0.6, "mean_absolute_difference_in_changes_between_members_as_percent_of_their_mean_size": null}}}]}